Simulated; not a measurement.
{"formula": "NaPaCl5", "space_group": "C2/c", "property": "refractive index and optical absorption", "method": {"name": "r²SCAN+rVV10 by independent particles, moved to HSE06's gap, without excitons, local fields, phonons or spin–orbit coupling", "program": "dft", "known_error": "We have no test on magnets, and in our tests on 54 other crystals with direct gaps over 1.2 eV, it missed the refractive index measured below the gap by 3% on average."}, "notes": ["Spin–orbit coupling, which is left out, splits a partly filled f shell, and may change the gap and this spectrum markedly.", "The onsets share the error of HSE06's gap. We have no test on such magnets, and in our tests on four magnetic dioxides of actinides HSE06 missed the measured gap by 0.3 eV on average.", "Coordinates of k are in the reciprocal axes of the conventional cell.", "The remaining notes are on the crystal's structure and ground state.", "Few compounds of Pa have been made, so a missing competing phase is likelier than usual.", "A partly filled 5f shell has several states in r²SCAN, and a calculation can end in one that is up to 0.1 eV per atom above the lowest, with another gap and another ranking of the magnetic orders.", "r²SCAN puts the filled 5f levels of protactinium too high and the empty ones too low, so the real gap may be much wider than r²SCAN's, as it was by 1.5 to 2 eV in our tests of three dioxides.", "With spin–orbit coupling a gap in r²SCAN+rVV10 is usually too narrow, so it needn't be nearer the real one than the gap without.", "r²SCAN+rVV10 can choose the wrong magnetic order, or give one to a crystal that really has none."], "caution": "Some of these results are doubtful; see the notes after them.", "structure": {"cell": {"a": 11.465, "b": 8.058, "c": 10.402, "beta": 116.22}, "sites": [["Na", "4e", 0, 0.4808, 0.25], ["Pa", "4a", 0, 0, 0], ["Cl", "4e", 0, 0.1129, 0.25], ["Cl", "8f", 0.0729, 0.2998, 0.9731], ["Cl", "8f", 0.2397, 0.0935, 0.6446]], "relaxed_in": "r²SCAN+rVV10", "starting_structure": "a calculated one from the Alexandria database"}, "values": {"refractive_index_at_long_wavelengths": 1.66, "electronic_permittivity": 2.74, "refractive_index_at_589_nm": 1.68, "refractive_index_at_589_nm_by_polarisation": {"at 7° from c": 1.64, "along b": 1.69, "nearly perpendicular to the bc plane": 1.7}, "birefringence_at_long_wavelengths": 0.055, "birefringence_at_589_nm": 0.059, "abbe_number": 43, "onset_of_direct_absorption_at_1_per_μm_eV": 4.7, "onset_above_band_gap_eV": 1.39, "onset_of_direct_absorption_at_10_per_μm_eV": 6.65, "direct_absorption_at_589_nm_per_μm": 0, "efficiency_of_an_ideal_solar_cell_0.5_μm_thick_by_direct_absorption_percent": 0.2}, "ground_state": {"method": "r²SCAN+rVV10", "program": "dft", "energy_above_hull_meV_per_atom": 72, "magnetic_order": "antiferromagnetic", "kind_of_order_is_decided_in_this_method": false}, "notes_on_the_results": {"notes": ["Every transition is moved up by 2.16 eV, which makes the least direct gap 3.32 eV, as in HSE06. That is also its band gap.", "The transition across r²SCAN+rVV10's least direct gap, at the zone-boundary point k = (0.5, 0.5, 0), is forbidden or nearly so: its Kane energy 2|p|²/m is under 0.01 eV. No transition at that point up to 3.0 eV higher has a mean Kane energy of 1 eV.", "Direct absorption that is under 1 per μm, but can still matter in a thick piece, begins at the least direct gap of 3.32 eV.", "Some polarisation reaches 1 per μm at 3.79 eV, and each has done so by 4.70 eV. But they don't all reach it at once until 6.37 eV.", "Up to 10 eV, the mean ε₂, smoothed by 0.1 eV, has peaks of 0.21 at 5.4 eV, 1.7 at 6.8 eV, 2.1 at 7.2 eV and 4.2 at 8.9 eV.", "The shift exceeds the gap that it corrects, so the strength of the absorption near the edge is uncertain. Where that absorption is strong, the index is uncertain too, even at long wavelengths. In a magnet one shift for all transitions is crude, and those within an ion's own shell, which colour many such crystals, are missing. With Pa, spin–orbit coupling could lower the edge by anything from almost nothing to about 1.2 eV, and no value from this spectrum is corrected for that. If p, d or f levels of Pa form a band edge, spin–orbit coupling mixes them, which can brighten a weak or forbidden transition, though not one that parity forbids, and can shrink the spread between polarisations. r²SCAN+rVV10 misplaces the f levels of Pa, so the transitions from or to them are unreliable.", "The remaining notes are on the crystal's structure and ground state.", "The ground state's moments on protactinium are the spins alone, without the orbital moments that spin–orbit coupling brings. The real moments on protactinium, and their order, may be quite different, or they may vanish.", "The magnetic order is undecided, since the lowest states are too close to rank with confidence.", "The gap depends on the order: in r²SCAN+rVV10 and on the same k-points, another state, with a net moment of 1.0 μB per formula unit, has a gap that is 0.12 eV narrower."]}, "run_times": {"this_property": ["HSE06 single point with band energies, 2 runs (14 atoms, 18 k-points, spin-polarised): 6.9 min (bands at 5 k-points) and 9.1 min (bands at 7 k-points) on 16 vCPUs (Intel Xeon).", "PBEsol+U single point, 2 runs (14 atoms, 9 k-points, spin-polarised): 29 to 53 s each on 4 vCPUs (Intel Xeon).", "PBEsol+U search for the lowest filling of the orbitals (14 atoms, 9 k-points, spin-polarised, light settings): 84 s on 4 vCPUs (Intel Xeon).", "r²SCAN+rVV10 single point with independent-particle optics, 2 runs (14 atoms, 98 k-points, spin-polarised): 85 s (1 k-point for the optics, 47 empty bands) and 9.9 min (100 empty bands, k·p interpolation between the k-points) on 16 vCPUs.", "Together these used 7.5 vCPU-hours."]}}